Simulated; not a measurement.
{"formula": "VW", "space_group": "P2_1/m", "property": "relaxed structure and formation energy", "method": {"name": "r²SCAN", "program": "our DFT code", "known_error": "On alloys and other crystals with few anions or none in our tests, it missed measured formation enthalpies by 0.05 eV per atom and volumes by 1.5% on average. Its competing phases and elements may have used any of our builds. Put on one zero, their energies agreed within 0.13 meV per atom in nine of ten, but about one magnetic run in fifty ended in another state."}, "notes": ["A learned potential took the relaxation's first steps, and DFT finished it. No distortion of lower symmetry was looked for, except any that an order of spins or orbitals brings, so the crystal may be unstable against one.", "The values with spin–orbit coupling rest on a further run, with no atom moved. All the others leave it out. In our tests on six compounds, our DFT code and VASP differed by 0.01 eV per atom on average in the coupling's effect on the formation energy.", "The hull is built from a list of measured and predicted phases of these elements, in the same method. Most of those were relaxed by a learned potential and then loosely by DFT, which in a few left the potential's cell as it was.", "In our tests the cohesive energies of 22 transition metals missed by 0.4 eV per atom on average, and a compound carries its elements' errors in proportion.", "The states at the Fermi level are averaged over about 0.1 eV.", "The formation energy is relative to bcc V and bcc W."], "caution": "Some of these results are doubtful; see the notes after them.", "structure": {"cell": {"a": 2.705, "b": 4.345, "c": 5.046, "beta": 100.66}, "sites": [["V", "2e", 0.1259, 0.25, 0.3785], ["W", "2e", 0.6235, 0.25, 0.8706]], "relaxed_in": "r²SCAN", "before_relaxation": {"source": "a calculated one from the Alexandria database", "space_group": "P2_1/m", "cell": {"a": 2.731, "b": 4.358, "c": 5.076, "beta": 100.67}, "sites": [["V", "2e", 0.1252, 0.25, 0.3784], ["W", "2e", 0.6241, 0.25, 0.8705]]}}, "values": {"formation_energy_eV_per_atom": -0.073, "energy_above_hull_meV_per_atom": 10, "cohesive_energy_eV_per_atom": 6.39, "band_gap_eV": 0.0, "states_at_fermi_level_per_eV_per_atom": 0.9, "unenhanced_sommerfeld_coefficient_mJ_per_K2_per_mol_of_atoms": 2.13, "density_g_per_cm3": 13.38, "volume_Å3_per_atom": 14.57, "magnetic_order": "none", "formation_energy_with_spin_orbit_eV_per_atom": -0.061, "band_gap_with_spin_orbit_eV": 0.0, "states_at_fermi_level_with_spin_orbit_per_eV_per_atom": 0.92, "dimensions_of_bonding": 3, "is_polar": false, "nearest_neighbours_Å": {"V–W": 2.6}, "neighbours": {"V": "8 W (4 at 2.60 to 2.67 and 4 at 3.04 to 3.11 Å) and 6 V (2 at 2.65, 2 at 2.71 and 2 at 3.07 Å)", "W": "8 V (4 at 2.60 to 2.67 and 4 at 3.04 to 3.11 Å) and 6 W (2 at 2.68, 2 at 2.71 and 2 at 3.10 Å)"}, "lowest_mixture_of_other_formulas": [{"formula": "V4W5", "space_group": "C2/m", "share_of_atoms": 0.75, "formation_energy_eV_per_atom": -0.09, "structure_is_from": "OQMD"}, {"formula": "V2W", "space_group": "P-3m1", "share_of_atoms": 0.25, "formation_energy_eV_per_atom": -0.06, "structure_is_from": "Alexandria"}], "energy_above_that_mixture_meV_per_atom": 9}, "notes_on_the_results": {"notes": ["The crystal lies 10 meV per atom above another structure of this formula, one from OQMD in space group Imma. That structure has a formation energy of −0.083 eV per atom and 14.5 Å³ per atom, and is listed with 4 atoms in its primitive cell. On its own mesh of k-points, that structure's gap is zero in r²SCAN.", "No lower state came from starting with parallel or opposed spins. The first, coarse run had moments, which died in the relaxation."]}, "run_times": {"relaxation_and_ground_state": ["The learned potential PET-OMat, first guess at the structure, which DFT may not use (4 atoms): 12 s on 4 vCPUs (AMD EPYC).", "Our DFT code, r²SCAN single point, 12 runs: from 9 s (4 atoms, 528 k-points, light settings) to 30 s (8 atoms, 264 k-points, spin-polarised, light settings) on 4 vCPUs (Intel Xeon), summing to 3.8 min.", "Our DFT code, r²SCAN relaxation, 3 runs (4 atoms, 6 steps): from 22 s (660 k-points, spin-polarised) to 29 s (3,456 k-points) on 16 vCPUs (Intel Xeon), summing to 74 s.", "Our DFT code, r²SCAN single point with band energies (4 atoms, 792 k-points, bands at 1,019 k-points): 9 s on 16 vCPUs (Intel Xeon).", "Our DFT code, r²SCAN single point with density of states (4 atoms, 2,662 k-points): 12 s on 16 vCPUs (Intel Xeon).", "Our DFT code, r²SCAN+SOC single point with density of states (4 atoms, 2,662 k-points): 67 s on 16 vCPUs (Intel Xeon).", "Together these used 59 vCPU-minutes."]}}